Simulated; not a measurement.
{"material": "Hf0.5Zr0.5O2 with Sn on 18.8% of the cation sites, stress-free", "series": ["Hf0.5Zr0.5O2 with 6 X on cation sites, in a cell of 32 formula units, stress-free: the element X changes", "Hf0.5Zr0.5O2 with n Sn on cation sites, in a cell of 32 formula units, stress-free: the number n changes", "Fluorite oxides with 6 Sn on cation sites, in a cell of 32 formula units, stress-free: the host changes"], "method": "Plane-wave PAW DFT in our DFT code, with static nuclei, in a neutral periodic cell of 32 formula units, Hf13Zr13Sn6O64. Structures were searched with the learned potential PET-MAD, which also proposed the steps, and relaxed on r²SCAN+rVV10's forces at the k-point (¼, ¼, ¼). Values in r²SCAN, PBEsol and LDA are each relaxed again in that functional, on its own lattice, and HSE06's are single points on the r²SCAN+rVV10 structures. Energies, gaps and charges are taken on four k-points that include Γ, after a search for lower electronic states, which also tries spin in the main method, and in the others if the gap is narrow. A gap is between the last filled and the first empty level there, a defect's included. The smooth cutoff is centred at 570 eV, or 510 eV in HSE06. The cell's edges are free and its angles held, but for the monoclinic phase's own. The polar phase's long axis is a, its polar and spacer layers alternate along b, and its polar axis is c. Space groups are those of the pure oxides. Each phase was tested for a plateau by relaxing its atoms further, towards 0.001 eV/Å, and then its cell if they moved, and any fall of over 0.5 meV per formula unit was kept. The cations are in one fixed quasi-random arrangement. Coordinations are Hoppe's effective ones, with their weighted bond lengths. The search for the tetragonal phase leans against forms in which Hf and Zr lose their eighth bond, and of two searches for a sevenfold phase, one that keeps it whole is preferred to one that half collapses. Two cells' levels are lined up by the mean electrostatic potential at their O atoms. There is no vibrational, surface or interface energy.", "known_errors": ["The checks against measurements give mean differences, for r²SCAN+rVV10 unless another method is named. Our marks were set beforehand. A value's is in brackets, and changes between compositions or stresses have to be within 50% of their size, with 80% going the right way.", "The polar phase's lattice constants, against measured ones of HfO2 with Ce, Y or Zr and of ZrO2: 0.6% off on 16 values (mark 1%). This met our marks.", "The HSE06 gap, against a film of Hf0.5Zr0.5O2: 6% too high on 1 value (mark 10%). This met our marks.", "The tetragonal phase's energy over the monoclinic's at 0 K, against the heats of that change in hot HfO2 and ZrO2: 28% too high on 2 values (mark 30%); the change is 98% off. This missed our marks.", "Whether the dopants with which one lab found a high remanent polarisation (Y, La, Sr, Ba, Nd, Sm and Er) favour polar over monoclinic HfO2, at 6.25%, more than those with a low one (Al, Ga, In, Mg, Co and Ni): 42 of 42 pairs go the right way. This met our marks. The order within either group wasn't tested.", "Which way HfO2's phases move with more Y, Sr, Ba, Mg or Ce, against experiment: 5 of 6 go the right way. This met our marks. The wrong one is Mg's.", "Other dopants weren't checked, nor the effects of vacancies or strain.", "VASP's r²SCAN+rVV10 differs by 6% on 23 energies (of 36 meV per formula unit on average).", "In undoped crystals, on 33 energies (of 47 meV per formula unit on average), the differences from the RPA are 6% for r²SCAN+rVV10, 33% for r²SCAN, 13% for PBEsol, 35% for LDA and 50% for HSE06.", "A doped cell's stress-free phases are searched twice, the second time harder. So a lower form may remain.", "Another quasi-random arrangement of the dopants changed 84 energies between phases by 24% on average, and 28 meV per formula unit at most."], "energy_over_the_polar_phase_meV_per_formula_unit": {"monoclinic (P2₁/c)": {"r²SCAN+rVV10": -25.4, "r²SCAN": -41.2, "PBEsol": -40.1, "LDA": -28.4, "HSE06": -54.5, "methods_agree_on_the_sign": "yes"}, "antipolar orthorhombic (Pbca)": {"r²SCAN+rVV10": -10.6, "r²SCAN": -1.7, "PBEsol": -8.2, "LDA": -12.6, "HSE06": 3.3, "methods_agree_on_the_sign": "no"}, "tetragonal (P4₂/nmc)": {"r²SCAN+rVV10": 40.6, "r²SCAN": 38.0, "PBEsol": 34.7, "LDA": 32.5, "HSE06": 34.1, "methods_agree_on_the_sign": "yes"}, "non-polar orthorhombic (Pbcn)": {"r²SCAN+rVV10": 14.3, "r²SCAN": -21.3, "PBEsol": 18.5, "LDA": 67.1, "HSE06": -51.0, "methods_agree_on_the_sign": "no"}}, "lowest_of_these": {"r²SCAN+rVV10": "monoclinic", "r²SCAN": "monoclinic", "PBEsol": "monoclinic", "LDA": "monoclinic", "HSE06": "monoclinic"}, "r²SCAN+rVV10_over_the_polar_phase_in_two_other_quasi_random_arrangements_searched_once_meV_per_formula_unit": [{"monoclinic": -28.9, "antipolar": -11.1, "tetragonal": 28.2, "Pbcn": 16.1}, {"monoclinic": -23.7, "antipolar": -9.7, "tetragonal": 34.3, "Pbcn": 13.9}], "changes": {"from": "Hf0.5Zr0.5O2, stress-free", "the monoclinic (P2₁/c) phase's energy over the polar phase's, in meV per formula unit": {"r²SCAN+rVV10": 13.5, "r²SCAN": 14.5, "PBEsol": 16.3, "LDA": 15.8, "HSE06": 11.1, "methods_agree_on_the_sign": "yes"}, "the antipolar orthorhombic (Pbca) phase's energy over the polar phase's, in meV per formula unit": {"r²SCAN+rVV10": 6.2, "r²SCAN": 11.3, "PBEsol": 5.8, "LDA": 3.3, "HSE06": 13.8, "methods_agree_on_the_sign": "yes"}, "the tetragonal (P4₂/nmc) phase's energy over the polar phase's, in meV per formula unit": {"r²SCAN+rVV10": -13.3, "r²SCAN": -18.4, "PBEsol": -15.8, "LDA": -6.7, "HSE06": -20.1, "methods_agree_on_the_sign": "yes"}, "the non-polar orthorhombic (Pbcn) phase's energy over the polar phase's, in meV per formula unit": {"r²SCAN+rVV10": -74.0, "r²SCAN": -67.8, "PBEsol": -67.0, "LDA": -76.5, "HSE06": -70.5, "methods_agree_on_the_sign": "yes"}, "the polar phase's gap, in eV": {"r²SCAN+rVV10": -0.49, "r²SCAN": -0.43, "PBEsol": -0.68, "LDA": -0.62, "HSE06": -0.56, "methods_agree_on_the_sign": "yes"}, "the polar phase's last filled and first empty levels, in eV": {"HSE06": [0.0, -0.56]}}, "phases": {"polar orthorhombic (Pca2₁)": {"search": "PET-MAD relaxed 51 starts, of which 51 kept this phase, and r²SCAN+rVV10 refined 2.", "r²SCAN+rVV10": {"a_b_c_A": [5.279, 5.027, 5.072], "volume_per_cation_site_A3": 33.65, "by_element": {"Sn": {"coordination": 6.2, "bond_A": 2.101, "bader_charge_e": 2.6}, "Hf": {"coordination": 6.7, "bond_A": 2.129, "bader_charge_e": 2.73}, "Zr": {"coordination": 6.7, "bond_A": 2.143, "bader_charge_e": 2.69}, "O": {"coordination": 3.3, "bond_A": 2.129, "bader_charge_e": -1.35}}, "mean_anion_shifts_from_fluorite_A": {"tetragonal_along_a": 0.373, "polar_along_c": 0.254, "antipolar_along_c": 0.283}, "rms_shift_from_the_pure_phase_A": 0.08}, "r²SCAN": {"a_b_c_A": [5.322, 5.036, 5.093]}, "PBEsol": {"a_b_c_A": [5.272, 5.028, 5.07]}, "LDA": {"a_b_c_A": [5.214, 4.992, 5.024]}, "gap_eV": {"r²SCAN+rVV10": 4.09, "r²SCAN": 4.15, "PBEsol": 3.35, "LDA": 3.43, "HSE06": 5.16}}, "monoclinic (P2₁/c)": {"search": "PET-MAD relaxed 51 starts, of which 51 kept this phase, and r²SCAN+rVV10 refined 2.", "r²SCAN+rVV10": {"a_b_c_A": [5.34, 5.123, 5.149], "angles_deg": [90.0, 90.0, 98.4], "volume_per_cation_site_A3": 34.84, "by_element": {"Sn": {"coordination": 6.1, "bond_A": 2.093, "bader_charge_e": 2.6}, "Hf": {"coordination": 6.6, "bond_A": 2.123, "bader_charge_e": 2.73}, "Zr": {"coordination": 6.6, "bond_A": 2.135, "bader_charge_e": 2.69}, "O": {"coordination": 3.3, "bond_A": 2.125, "bader_charge_e": -1.34}}}, "r²SCAN": {"a_b_c_A": [5.374, 5.142, 5.143], "angles_deg": [90.0, 90.0, 98.3]}, "PBEsol": {"a_b_c_A": [5.322, 5.12, 5.164], "angles_deg": [90.0, 90.0, 98.9]}, "LDA": {"a_b_c_A": [5.254, 5.072, 5.139], "angles_deg": [90.0, 90.0, 98.9]}, "gap_eV": {"r²SCAN+rVV10": 3.93, "r²SCAN": 3.97, "PBEsol": 3.18, "LDA": 3.27, "HSE06": 4.97}, "last_filled_and_first_empty_levels'_shifts_from_the_polar_phase_eV": {"HSE06": [0.08, -0.11]}}, "antipolar orthorhombic (Pbca)": {"search": "PET-MAD relaxed 51 starts, of which 51 kept this phase, and r²SCAN+rVV10 refined 2.", "r²SCAN+rVV10": {"a_b_c_A": [5.228, 5.008, 5.063], "volume_per_cation_site_A3": 33.14, "by_element": {"Sn": {"coordination": 6.8, "bond_A": 2.13, "bader_charge_e": 2.6}, "Hf": {"coordination": 6.9, "bond_A": 2.135, "bader_charge_e": 2.73}, "Zr": {"coordination": 6.8, "bond_A": 2.148, "bader_charge_e": 2.69}, "O": {"coordination": 3.5, "bond_A": 2.137, "bader_charge_e": -1.35}}}, "r²SCAN": {"a_b_c_A": [5.238, 5.022, 5.077]}, "PBEsol": {"a_b_c_A": [5.228, 5.009, 5.062]}, "LDA": {"a_b_c_A": [5.188, 4.97, 5.019]}, "gap_eV": {"r²SCAN+rVV10": 4.04, "r²SCAN": 3.99, "PBEsol": 3.32, "LDA": 3.44, "HSE06": 5.1}, "last_filled_and_first_empty_levels'_shifts_from_the_polar_phase_eV": {"HSE06": [-0.1, -0.16]}}, "tetragonal (P4₂/nmc)": {"search": "PET-MAD relaxed 83 starts, of which 81 kept this phase, and r²SCAN+rVV10 refined 8.", "r²SCAN+rVV10": {"a_b_c_A": [5.265, 5.062, 5.078], "volume_per_cation_site_A3": 33.84, "by_element": {"Sn": {"coordination": 5.7, "bond_A": 2.065, "bader_charge_e": 2.59}, "Hf": {"coordination": 6.2, "bond_A": 2.121, "bader_charge_e": 2.74}, "Zr": {"coordination": 6.3, "bond_A": 2.139, "bader_charge_e": 2.7}, "O": {"coordination": 3.1, "bond_A": 2.118, "bader_charge_e": -1.35}}, "rms_shift_from_the_pure_phase_A": 0.21, "share_of_Hf_and_Zr_with_eight_bonds_of_those_that_vacancies_allow": 0.81}, "r²SCAN": {"a_b_c_A": [5.313, 5.072, 5.095]}, "PBEsol": {"a_b_c_A": [5.238, 5.077, 5.07]}, "LDA": {"a_b_c_A": [5.162, 5.029, 5.029]}, "gap_eV": {"r²SCAN+rVV10": 4.38, "r²SCAN": 4.4, "PBEsol": 3.51, "LDA": 3.58, "HSE06": 5.45}, "last_filled_and_first_empty_levels'_shifts_from_the_polar_phase_eV": {"HSE06": [-0.1, 0.2]}}, "non-polar orthorhombic (Pbcn)": {"search": "PET-MAD relaxed 51 starts, of which 51 kept this phase, and r²SCAN+rVV10 refined 2.", "r²SCAN+rVV10": {"a_b_c_A": [5.69, 4.923, 5.202], "volume_per_cation_site_A3": 36.43, "by_element": {"Sn": {"coordination": 5.9, "bond_A": 2.067, "bader_charge_e": 2.61}, "Hf": {"coordination": 5.8, "bond_A": 2.08, "bader_charge_e": 2.74}, "Zr": {"coordination": 5.8, "bond_A": 2.096, "bader_charge_e": 2.71}, "O": {"coordination": 2.9, "bond_A": 2.084, "bader_charge_e": -1.35}}}, "r²SCAN": {"a_b_c_A": [5.726, 4.92, 5.224]}, "PBEsol": {"a_b_c_A": [5.695, 4.924, 5.199]}, "LDA": {"a_b_c_A": [5.598, 4.916, 5.139]}, "gap_eV": {"r²SCAN+rVV10": 4.58, "r²SCAN": 4.54, "PBEsol": 3.85, "LDA": 3.97, "HSE06": 5.68}, "last_filled_and_first_empty_levels'_shifts_from_the_polar_phase_eV": {"HSE06": [-0.36, 0.16]}}}, "r²SCAN+rVV10_structure_of_the_polar_phase": {"cell_A": [[10.558, 0.0, 0.0], [0.0, 10.054, 0.0], [0.0, 0.0, 10.145]], "fractional_positions": {"Sn": "0.0216 0.0067 0.0046; 0.2265 0.5060 0.2573; 0.4802 0.2506 0.2589; 0.5225 0.5055 0.5086; 0.4829 0.7431 0.7507; 0.7285 0.5029 0.2560", "Hf": "0.0159 0.0083 0.4973; 0.9823 0.2389 0.7491; 0.0115 0.5069 0.5014; 0.9840 0.7411 0.2484; 0.2634 0.2421 0.5038; 0.2642 0.7410 0.4957; 0.4831 0.2402 0.7503; 0.5190 0.5092 0.9961; 0.4838 0.7401 0.2460; 0.7336 0.0079 0.7504; 0.7661 0.2433 0.9973; 0.7664 0.2369 0.4991; 0.7678 0.7438 0.9997", "Zr": "0.9854 0.2425 0.2497; 0.0161 0.5103 0.9977; 0.9854 0.7445 0.7479; 0.2381 0.0089 0.2503; 0.2346 0.0072 0.7499; 0.2675 0.2461 0.0001; 0.2333 0.5078 0.7460; 0.2684 0.7397 0.9975; 0.5167 0.0108 0.0003; 0.5138 0.0070 0.4977; 0.7351 0.0086 0.2442; 0.7385 0.5076 0.7497; 0.7639 0.7448 0.4984", "O": "0.1391 0.1421 0.1252; 0.1153 0.1454 0.3767; 0.1332 0.1449 0.6259; 0.1111 0.1427 0.8759; 0.0687 0.4088 0.1784; 0.1798 0.4089 0.4340; 0.0642 0.4090 0.6788; 0.1859 0.4117 0.9271; 0.1424 0.6424 0.1274; 0.1080 0.6421 0.3764; 0.1353 0.6438 0.6225; 0.1163 0.6456 0.8741; 0.0685 0.9082 0.1803; 0.1828 0.9100 0.4280; 0.0678 0.9101 0.6745; 0.1829 0.9095 0.9283; 0.3921 0.1165 0.1288; 0.3648 0.1128 0.3771; 0.3837 0.1055 0.6257; 0.3635 0.1090 0.8761; 0.3179 0.3479 0.1811; 0.4301 0.3468 0.4349; 0.3158 0.3391 0.6802; 0.4352 0.3424 0.9275; 0.3963 0.6152 0.1130; 0.3537 0.6134 0.3606; 0.3886 0.6075 0.6138; 0.3691 0.6065 0.8658; 0.3209 0.8469 0.1725; 0.4303 0.8414 0.4237; 0.3168 0.8378 0.6759; 0.4321 0.8458 0.9228; 0.6435 0.1403 0.1190; 0.6128 0.1470 0.3695; 0.6343 0.1415 0.6226; 0.6137 0.1459 0.8722; 0.5684 0.4066 0.1771; 0.6819 0.4061 0.4327; 0.5669 0.4078 0.6841; 0.6860 0.4125 0.9281; 0.6438 0.6379 0.1251; 0.6079 0.6397 0.3749; 0.6374 0.6403 0.6236; 0.6150 0.6489 0.8730; 0.5691 0.9060 0.1754; 0.6815 0.9112 0.4260; 0.5680 0.9061 0.6762; 0.6841 0.9111 0.9277; 0.8908 0.1090 0.1179; 0.8653 0.1047 0.3720; 0.8846 0.1040 0.6214; 0.8595 0.1127 0.8690; 0.8192 0.3438 0.1778; 0.9304 0.3400 0.4291; 0.8168 0.3389 0.6755; 0.9338 0.3440 0.9250; 0.8937 0.6136 0.1193; 0.8593 0.6047 0.3692; 0.8858 0.6076 0.6224; 0.8656 0.6119 0.8728; 0.8189 0.8417 0.1771; 0.9328 0.8397 0.4280; 0.8169 0.8417 0.6773; 0.9327 0.8471 0.9274"}}, "run_times": ["one phase's search with PET-MAD, and its r²SCAN+rVV10 relaxations in our DFT code, 20 runs (96 atoms): 149 to 2,416 s each on 8 vCPUs (AMD EPYC, Intel Xeon).", "tighter r²SCAN+rVV10 relaxations of the phases in our DFT code, 15 runs (96 atoms): 45 to 263 s each on 8 vCPUs (AMD EPYC, Intel Xeon).", "r²SCAN+rVV10 single points in our DFT code, with a search for lower electronic states and Bader charges (96 atoms): 1,012 s on 16 vCPUs (AMD EPYC).", "the phases, bands and saddle relaxed again in r²SCAN, in our DFT code, with steps from PET-MAD (96 atoms): 2,709 s on 8 vCPUs (Intel Xeon).", "tighter r²SCAN relaxations of the phases in our DFT code (96 atoms): 991 s on 8 vCPUs (Intel Xeon).", "r²SCAN single points in our DFT code, with a search for lower electronic states (96 atoms): 610 s on 16 vCPUs (Intel Xeon).", "the phases, bands and saddle relaxed again in PBEsol, in our DFT code, with steps from PET-MAD (96 atoms): 1,930 s on 8 vCPUs (AMD EPYC).", "tighter PBEsol relaxations of the phases in our DFT code (96 atoms): 325 s on 8 vCPUs (AMD EPYC).", "PBEsol single points in our DFT code, with a search for lower electronic states (96 atoms): 145 s on 16 vCPUs (AMD EPYC).", "the phases, bands and saddle relaxed again in LDA, in our DFT code, with steps from PET-MAD (96 atoms): 4,341 s on 8 vCPUs (Intel Xeon).", "tighter LDA relaxations of the phases in our DFT code (96 atoms): 275 s on 8 vCPUs (Intel Xeon).", "LDA single points in our DFT code, with a search for lower electronic states (96 atoms): 110 s on 16 vCPUs (Intel Xeon).", "HSE06 single points in our DFT code, with a search for lower electronic states (96 atoms): 4,513 s on 16 vCPUs (Intel Xeon).", "r²SCAN+rVV10 single points in our DFT code, with a search for lower electronic states, 2 runs (96 atoms): 212 to 246 s each on 16 vCPUs (Intel Xeon 6975P-C).", "HSE06 single points in our DFT code, with a search for lower electronic states (96 atoms): 95 s on one H100."]}